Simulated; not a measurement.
{"formula": "InAlSb2", "space_group": "P-4m2", "property": "Pockels effect", "method": {"name": "r²SCAN perturbation theory for χ⁽²⁾, the Raman tensors and the Born charges, and r²SCAN+rVV10 finite displacements for the vibrations at Γ, in a clamped cell at 0 K and at low optical frequency", "program": "The DFT code, with our own scripts for combining those by Veithen, Gonze and Ghosez's formula", "known_error": "In our tests on three crystals whose gaps in r²SCAN are under 1.5 eV, CdSe's r was 0.9 times the measured one, GaAs's 1.4 times, and CuCl's had the wrong sign."}, "notes": ["r is in Voigt's notation, with x, y and z along a, b and c. Symmetry gives the entries that aren't listed, and all change sign in the inverted crystal.", "Each largest value is over all polarisations of the light and directions of the field. The field's sense, which isn't given, is the one that makes r positive, and its parts' signs follow that.", "A field E changes the refractive index n by −n³rE/2.", "The values leave out spin–orbit coupling.", "The remaining notes are on the crystal's structure and ground state.", "Without spin–orbit coupling, a narrow gap in r²SCAN+rVV10 of a compound of Sb, Te, Hg or Tl can be too wide as well as too narrow.", "With spin–orbit coupling a gap in r²SCAN+rVV10 is usually too narrow, so it needn't be nearer the real one than the gap without."], "values": {"largest_r_pm_per_V": 3.68, "largest_n3r_pm_per_V": 153, "largest_n3r_over_the_permittivity_along_the_field_pm_per_V": 11.1, "of_the_largest_r": {"light_polarised": "at θ = 52° from z and φ = 0° from x", "field": "at θ = 61° from z and φ = 0° from x", "electrons_part_pm_per_V": 4.33, "ions_part_pm_per_V": -0.64, "clamped_permittivity_along_the_field": 13.7, "vibrations_that_give_most": [{"frequency_cm-1": 178, "part_pm_per_V": -0.41, "kinetic_energy": "54% on Sb and 46% on In"}, {"frequency_cm-1": 52, "part_pm_per_V": 0.36, "kinetic_energy": "65% on Sb, 24% on In and 11% on Al"}, {"frequency_cm-1": 299, "part_pm_per_V": -0.34, "kinetic_energy": "82% on Al and 18% on Sb"}]}, "r_pm_per_V": {"r51": 3.32, "r13": 2.88}, "electrons_parts_pm_per_V": {"r51": 3.77, "r13": 3.76}, "ions_parts_pm_per_V": {"r51": -0.45, "r13": -0.88}, "refractive_indices_for_light_polarised": {"across c": 3.463, "along c": 3.457}}, "structure": {"cell": {"a": 4.476, "c": 6.34}, "sites": [["In", "1a", 0, 0, 0], ["Al", "1c", 0.5, 0.5, 0.5], ["Sb", "2g", 0, 0.5, 0.2669]], "relaxed_in": "r²SCAN+rVV10", "starting_structure": "a calculated one from the Materials Project"}, "ground_state": {"method": "r²SCAN+rVV10", "program": "dft", "energy_above_hull_meV_per_atom": 8, "magnetic_order": "none"}, "notes_on_the_results": {"notes": ["The electrons' response keeps r²SCAN's own gap, which is about 1.0 eV on its k-mesh, though a mesh can miss the band edges. The cell is clamped, as above its acoustic resonances, so the part that a piezoelectric strain adds is left out.", "The product n³r is largest for about the same light and field as r.", "The ratio of n³r to the clamped permittivity along the field is largest for about the same light and field as r.", "The remaining notes are on the crystal's structure and ground state.", "The crystal lies 8 meV per atom above another structure of this formula, one from Alexandria in space group I-42d."]}, "run_times": {"this_property": ["r²SCAN DFPT Raman tensors and χ⁽²⁾ with their ground state (4 atoms, 100 k-points, 847-point k-mesh for the density and further k-points of its own for the field's response): 2.7 min on 16 vCPUs (AMD EPYC).", "r²SCAN+rVV10 finite-difference Γ-point phonons with their ground state (4 atoms, 245 k-points): 20 s on 16 vCPUs (AMD EPYC).", "r²SCAN DFPT permittivity and Born charges with their ground state (4 atoms, 245 k-points, further k-points of its own for the field's response): 38 s on 4 vCPUs (Intel Xeon).", "Together these used 52 vCPU-minutes."]}}